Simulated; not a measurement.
{"formula": "K4SrSi3O9", "space_group": "Ama2", "property": "band gap under pressure", "method": {"name": "r²SCAN, from cells of slightly less and more volume with the shape and atoms relaxed, at 0 K", "program": "dft", "known_error": "In our tests of r²SCAN on nine mostly stiff crystals without moments, the gap's dE/d ln V was on average 1.0 eV from the measured one and its dE/dP 7 meV per GPa, though a soft crystal's error per GPa can be many times that."}, "notes": ["The remaining notes are on the crystal's structure and ground state.", "The gap in r²SCAN is typically 20 to 30% too narrow, by our tests."], "caution": "Some of these results are doubtful; see the notes after them.", "structure": {"cell": {"a": 10.999, "b": 7.945, "c": 11.919}, "sites": [["K", "4a", 0, 0, 0], ["K", "4a", 0, 0, 0.4441], ["K", "4b", 0.25, 0.0539, 0.6566], ["K", "4b", 0.25, 0.2234, 0.9491], ["Sr", "4b", 0.25, 0.4901, 0.7099], ["Si", "4b", 0.25, 0.2758, 0.4089], ["Si", "8c", 0.0311, 0.3057, 0.2305], ["O", "4a", 0, 0, 0.6847], ["O", "4b", 0.25, 0.074, 0.4192], ["O", "4b", 0.25, 0.378, 0.524], ["O", "8c", 0.0903, 0.2802, 0.778], ["O", "8c", 0.1027, 0.2134, 0.1314], ["O", "8c", 0.1289, 0.3385, 0.3362]], "relaxed_in": "r²SCAN", "starting_structure": "a calculated one from the Materials Project"}, "values": {"gap_slope_with_pressure_meV_per_GPa": 90.6, "gap_slope_with_log_volume_eV": -5.89, "least_direct_gap_slope_with_log_volume_eV": -5.98, "hydrostatic_bulk_modulus_GPa": 65.0}, "ground_state": {"method": "r²SCAN", "program": "dft", "energy_above_hull_meV_per_atom": 0, "band_gap_eV": 4.94, "magnetic_order": "none"}, "notes_on_the_results": {"notes": ["With 2% less and more volume (steps of 0.02 in ln V), and the shape and atoms relaxed, the pressure changes by +1.36 and −1.24 GPa, which is a bulk modulus of 65.0 GPa. Each 1% of volume changes a by 0.27%, b by 0.39% and c by 0.34%.", "The r²SCAN gap changes by +119 meV when squeezed and by −116 meV when stretched, so dE/d ln V is −5.89 eV and dE/dP is 90.6 meV per GPa.", "The least direct gap changes by +121 meV when squeezed and by −118 meV when stretched, so its dE/d ln V is −5.98 eV and its dE/dP is 92.1 meV per GPa.", "Its elastic constants didn't settle whether the structure is mechanically stable, and these results are for it with its symmetry kept."]}, "run_times": {"this_property": ["r²SCAN relaxation in a fixed cell, 6 runs (34 atoms, 96 k-points): from 37 s (4 steps) to 56 s (6 steps) on 16 vCPUs (AMD EPYC), summing to 4.5 min.", "r²SCAN single point with band energies, 3 runs (34 atoms, bands at 30 k-points): from 20 s (18 k-points) to 22 s (24 k-points) on 16 vCPUs (AMD EPYC), summing to 64 s.", "Together these used 90 vCPU-minutes."]}}